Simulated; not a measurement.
{"material": "amorphous Ti₅₁Ba₃₀Ge₁₁Si₈ oxide", "family": "optical oxide films and glasses", "design": {"base": "Ti", "second": "Si", "second_percent": 8, "third": "Ba", "third_percent": 30, "fourth": "Ge", "fourth_percent": 11}, "nominal_atomic_percent": {"Ba": 11.11, "Ge": 4.07, "O": 62.96, "Si": 2.96, "Ti": 18.89}, "method": "One cell of this glass, which learned potentials quenched from the melt and DFT then relaxed. One cell's values scatter about the glass's. Springs kept the hot anions from pairing. So fast a quench leaves more disorder than a real glass has, and the composition may really crystallise or unmix. VASP then calculated the cells in r²SCAN+rVV10 at one k-point, without spin. A cell counts as relaxed if no force is over 0.15 eV/Å. A learned potential proposes how the ions follow a strain or a field, and directions in which it slides are pinned. That can leave one cell's modulus a fifth too high. The moduli are Voigt's averages, an upper bound. Neighbours are counted within 1.32 times the cation's usual distance to its three nearest anions, and their means are over the cations. The mean bond length averages each kind of bond's median. The formation energy is from the elements' crystals and molecules, whose runs had their own cutoff and k-meshes, with no correction. The electrons' responses are plain r²SCAN's. The spectrum is of independent electrons on a finer mesh, with the empty bands raised by HSE06's shift. Tauc's line is fitted where α is 30,000 to 200,000 per cm, and no gap is given where it ends well below the cells' lowest transitions. The index is at 633 nm, from ε∞ in a finite field, with that spectrum's dispersion.", "check_against_measurements": {"summary": "Against measurements on dense films and bulk glasses of oxides and oxynitrides, this method's mean error, and its root-mean-square error in a change, were: density 1% low and 5% (45 cases); Young's modulus 18% low and 21% (29 cases); index 1% high and 3% (34 cases); dielectric constant κ 3% low and 37% (76 cases); Tauc gap 13% low and 23% (31 cases, and 1 with no value). Over amorphous materials of all sorts, they were 1% high and 2% for 50 bond lengths, and 1% high and 13% for 53 coordination numbers. No formation energy or thermal conductivity was compared.", "properties": {"density": {"bar": "met", "least_change_taken_as_resolved": "12%"}, "Young's modulus": {"bar": "missed, with an error in a change of 21% (23% among films), against a bar of 11% and 64% for predicting no change", "least_change_taken_as_resolved": "26%"}, "refractive index": {"bar": "missed, with an error in a change of 4.1% among films, against a bar of 3.5% and 19% for predicting no change", "least_change_taken_as_resolved": "7%"}, "dielectric constant κ": {"bar": "missed, with an error in a change of 37% (45% among films), against a bar of 15% and 90% for predicting no change", "least_change_taken_as_resolved": "57%"}, "Tauc gap": {"bar": "missed, with an error in a change of 23%, against a bar of 9% and 39% for predicting no change", "least_change_taken_as_resolved": "26%"}, "mean bond length": {"bar": "missed, with an error in a change of 2.7% among films, against a bar of 2% and 22% for predicting no change", "least_change_taken_as_resolved": "4%"}, "mean coordination number": {"bar": "missed, with an error in a change of 13% (15% among films), against a bar of 10% and 69% for predicting no change", "least_change_taken_as_resolved": "17%"}}}, "atoms_in_the_cell": {"Ba": 11, "Ge": 4, "O": 63, "Si": 3, "Ti": 19}, "density_g_per_cm3": 4.367, "youngs_modulus_gpa": 80.249, "mean_coordination": 6.0, "mean_bond_length_angstrom": 2.261, "formation_energy_ev_per_atom": -3.157, "static_dielectric_constant": 13.984, "refractive_index": 2.001, "tauc_gap_ev": 4.358, "bulk_modulus_gpa": 67.934, "shear_modulus_gpa": 30.791, "electronic_dielectric_constant": 3.843, "hse06_gap_between_levels_at_gamma_ev": 3.97, "failures": [], "structure_from_the_learned_potential": {"cubic_cell_side_angstrom": 11.352, "positions_angstrom": {"Ba": [[10.959, 1.743, 10.494], [3.434, 7.166, 3.124], [3.583, 0.27, 5.458], [6.552, 8.531, 5.956], [5.427, 10.891, 1.961], [0.329, 8.256, 1.056], [2.204, 6.96, 8.867], [10.59, 6.057, 4.136], [4.649, 4.436, 0.068], [9.302, 0.336, 7.265], [8.93, 8.944, 10.142]], "Ge": [[5.569, 7.821, 10.98], [2.916, 9.94, 0.007], [9.92, 8.33, 6.547], [7.404, 8.215, 2.381]], "O": [[2.926, 3.073, 6.637], [1.749, 9.071, 7.407], [0.127, 8.58, 3.818], [11.181, 7.185, 6.617], [8.843, 3.143, 7.086], [1.786, 1.328, 3.606], [0.826, 1.89, 1.385], [10.512, 11.249, 3.123], [5.264, 5.084, 2.705], [6.883, 3.312, 3.525], [8.475, 10.666, 5.015], [6.503, 6.34, 0.402], [10.89, 9.792, 5.931], [1.711, 9.153, 10.237], [8.171, 6.665, 2.644], [9.73, 4.627, 9.191], [11.12, 10.756, 8.946], [4.567, 2.998, 8.887], [0.96, 5.956, 2.111], [4.153, 6.858, 10.706], [4.274, 2.02, 3.02], [7.904, 4.375, 1.477], [8.72, 8.784, 7.663], [2.592, 3.729, 1.647], [0.624, 4.338, 5.962], [2.778, 8.753, 1.315], [5.357, 0.604, 9.926], [3.263, 4.517, 4.318], [4.998, 10.083, 7.569], [6.687, 8.733, 0.821], [2.008, 0.522, 7.534], [9.064, 8.112, 4.982], [6.889, 5.412, 4.976], [11.199, 4.345, 0.005], [2.656, 9.276, 4.8], [2.029, 6.721, 5.426], [2.713, 11.3, 9.982], [7.604, 0.794, 2.967], [6.024, 8.304, 3.419], [3.721, 2.055, 0.166], [3.774, 5.375, 7.163], [8.303, 2.072, 9.531], [9.388, 1.782, 1.446], [9.138, 6.141, 11.227], [10.736, 1.764, 5.04], [7.41, 10.885, 9.084], [6.672, 4.149, 7.483], [1.997, 2.554, 9.385], [4.616, 9.567, 10.808], [5.905, 11.016, 4.609], [2.909, 11.307, 1.274], [7.273, 4.483, 10.235], [11.27, 3.563, 3.103], [6.622, 2.092, 0.623], [11.333, 6.719, 10.09], [7.496, 1.657, 5.54], [8.788, 9.377, 2.477], [6.38, 8.35, 9.485], [7.79, 11.139, 0.323], [9.117, 4.065, 4.924], [10.393, 10.617, 0.431], [11.146, 2.357, 7.631], [5.302, 3.148, 5.574]], "Si": [[7.744, 5.353, 0.167], [10.442, 5.451, 10.424], [7.339, 0.376, 4.549]], "Ti": [[5.671, 10.138, 9.137], [10.476, 3.233, 5.997], [9.268, 11.191, 1.597], [4.783, 3.523, 3.811], [10.043, 9.673, 4.156], [4.726, 3.82, 7.293], [7.457, 3.553, 5.688], [2.401, 4.948, 5.814], [3.635, 1.588, 9.878], [1.315, 8.55, 5.614], [7.009, 5.246, 3.218], [7.745, 2.456, 1.935], [1.597, 2.266, 7.664], [8.157, 3.744, 8.748], [7.137, 0.907, 10.415], [0.855, 4.241, 1.658], [0.082, 1.666, 3.248], [1.44, 10.376, 8.691], [2.612, 1.714, 1.827]]}}, "structure_relaxed_by_dft": {"cubic_cell_side_angstrom": 11.308, "positions_angstrom": {"Ba": [[10.926, 1.734, 10.44], [3.421, 7.084, 3.073], [3.583, 0.291, 5.463], [6.499, 8.521, 5.908], [5.4, 10.835, 1.945], [0.304, 8.224, 1.058], [2.206, 6.929, 8.818], [10.572, 6.031, 4.131], [4.633, 4.398, 0.047], [9.235, 0.342, 7.248], [8.895, 8.91, 10.092]], "Ge": [[5.533, 7.792, 10.94], [2.883, 9.903, 0.018], [9.885, 8.301, 6.529], [7.397, 8.168, 2.344]], "O": [[2.942, 3.072, 6.609], [1.766, 9.059, 7.361], [0.167, 8.545, 3.812], [11.154, 7.159, 6.614], [8.797, 3.108, 7.053], [1.785, 1.354, 3.633], [0.817, 1.874, 1.4], [10.478, 11.204, 3.109], [5.242, 5.04, 2.68], [6.879, 3.304, 3.532], [8.445, 10.612, 4.986], [6.473, 6.322, 0.428], [10.857, 9.771, 5.907], [1.692, 9.111, 10.181], [8.187, 6.624, 2.629], [9.709, 4.604, 9.141], [11.052, 10.696, 8.89], [4.572, 2.963, 8.845], [0.975, 5.935, 2.103], [4.11, 6.818, 10.694], [4.288, 1.989, 2.993], [7.88, 4.347, 1.466], [8.661, 8.779, 7.615], [2.595, 3.715, 1.656], [0.645, 4.291, 5.99], [2.748, 8.716, 1.323], [5.305, 0.582, 9.925], [3.231, 4.468, 4.28], [4.956, 10.091, 7.529], [6.691, 8.713, 0.785], [2.034, 0.571, 7.562], [9.043, 8.074, 4.947], [6.82, 5.392, 4.968], [11.15, 4.321, 0.015], [2.703, 9.226, 4.775], [2.033, 6.685, 5.39], [2.644, 11.273, 9.98], [7.574, 0.779, 2.944], [5.998, 8.218, 3.368], [3.667, 2.041, 0.15], [3.775, 5.366, 7.128], [8.27, 2.067, 9.499], [9.353, 1.792, 1.436], [9.111, 6.124, 11.191], [10.653, 1.746, 5.027], [7.363, 10.848, 9.05], [6.651, 4.134, 7.457], [1.974, 2.622, 9.351], [4.581, 9.523, 10.771], [5.875, 10.94, 4.581], [2.889, 11.265, 1.3], [7.236, 4.484, 10.183], [11.228, 3.566, 3.116], [6.568, 2.098, 0.616], [11.302, 6.701, 10.045], [7.453, 1.636, 5.516], [8.78, 9.334, 2.448], [6.317, 8.293, 9.411], [7.762, 11.103, 0.321], [9.077, 4.076, 4.918], [10.378, 10.591, 0.419], [11.079, 2.328, 7.624], [5.29, 3.122, 5.552]], "Si": [[7.714, 5.338, 0.169], [10.409, 5.432, 10.38], [7.304, 0.36, 4.521]], "Ti": [[5.638, 10.096, 9.1], [10.424, 3.215, 5.985], [9.24, 11.156, 1.581], [4.765, 3.504, 3.788], [10.02, 9.64, 4.154], [4.726, 3.806, 7.262], [7.424, 3.529, 5.663], [2.411, 4.915, 5.796], [3.588, 1.573, 9.818], [1.337, 8.514, 5.559], [6.987, 5.239, 3.212], [7.705, 2.45, 1.927], [1.577, 2.308, 7.634], [8.126, 3.732, 8.708], [7.091, 0.915, 10.38], [0.854, 4.221, 1.661], [0.083, 1.667, 3.243], [1.427, 10.334, 8.654], [2.61, 1.714, 1.835]]}}, "run_times": ["melt and quench on the learned potential PET-MAD-S 1.6 (with VASP's single points, to correct its pressure), 6 runs (97 to 100 atoms): 4,917 to 11,670 s each on 4 vCPUs (AMD EPYC, Intel Xeon).", "r²SCAN+rVV10 relaxation in VASP, 6 runs (97 to 100 atoms): 699 to 1,421 s each on 16 vCPUs (AMD EPYC, Intel Xeon).", "r²SCAN response to a field in VASP, 4 runs (100 atoms): 1,286 to 3,717 s each on 16 vCPUs (AMD EPYC, Intel Xeon).", "r²SCAN+rVV10 force constants in VASP, 4 runs (100 atoms): 1,467 to 2,074 s each on 16 vCPUs (AMD EPYC, Intel Xeon).", "r²SCAN+rVV10 elastic constants in VASP, 6 runs (97 to 100 atoms): 2,414 to 5,801 s each on 16 vCPUs (AMD EPYC, Intel Xeon).", "HSE06 levels in VASP, 4 runs (100 atoms): 309 to 628 s each on 16 vCPUs (AMD EPYC, Intel Xeon).", "r²SCAN optical spectrum in VASP, 4 runs (100 atoms): 892 to 1,486 s each on 16 vCPUs (AMD EPYC, Intel Xeon)."]}